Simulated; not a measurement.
{"series": "Selective deposition: MoCl₅ [molybdenum pentachloride], after each inhibitor, on two surfaces. The first is amorphous Si₃N₄ with 4.3 NH₂ and 4.3 NH per nm², and the second is amorphous SiO₂ with 4.1 OH per nm²", "what_changes": "the inhibitor", "about": "These values are gathered from the members' own records, and the series may have further members that aren't given here. A pair of members is compared in the methods that have both. The methods disagree on it if two put it in opposite orders, each by more than any stated margin, and it's otherwise too close to tell if one is within that margin. Signs are counted likewise. A percentage is null where the mean size is within the margin. Agreement between methods doesn't show that they're right.", "quantities": [{"quantity": "the inhibitor's binding energy on the first clean surface less that on the second, in eV, which is negative where the first binds it more strongly", "methods_and_checks": ["Plane-wave PAW DFT, on periodic slabs. Learned potentials quenched any glass and proposed the poses and paths, and r²SCAN+rVV10 refined the lowest, so it gives the structures, bond lengths and charges. The other functionals' energies are single points on those structures, with hybrids only where the slab has a gap. A lower pose or path may exist, and only a few sorts of first reaction were searched. This method's transition states missed our check against measurements: r²SCAN+rVV10 put 18 of 19, mostly of small molecules on silicon and metals, lower against the gas than experiments do, and was off by 0.38 eV on average (76% of their mean size, or 3.7 decades in a rate at 250 °C), and rev-vdW-DF2 by 0.30 eV (59%). A second check judged r²SCAN+rVV10's mean errors by pass marks that we fixed beforehand. Its measurements are mostly of small molecules, and its desorptions mostly of weakly bound ones, near 200 K. The 55 free-energy barriers to desorption from metals were 22% off, mostly too high, which passes, but is no better than guessing one value for all (rev-vdW-DF2 was 30% off, mostly too low, and misses). Without Au and Ag r²SCAN+rVV10's error is 32%, which would miss. The 31 on bare oxides and graphite were 18% off, which passes (rev-vdW-DF2 was 29% off, and misses). The 20 prefactors of desorption were 1.5 decades off, mostly too high, which only just passes, but is no better than guessing one value for all. The 16 free-energy barriers to a first reaction on metals were 26% off, mostly too low, which misses (rev-vdW-DF2 was 26% off, mostly too low, and misses). The 14 free-energy barriers to a layer's decomposition on metals were 51% off, mostly too high, which misses, and is no better than guessing one value for all (rev-vdW-DF2 was 50% off, and misses). The worst was four times too high, in a perfect layer that left its fragments no free site, and 3 more layers gave no value. The 10 chances that a precursor reacts at a collision were 4.2 decades off, too high in 8, which misses, and is no better than guessing one value for all (rev-vdW-DF2 was 4.0 decades off, too high in 8, and misses). About half of those references are our estimates from the dose that saturates a face, whereas the calculation is for its best site. The 12 chances that H₂ or CH₄ reacts at a collision with a metal were 1.6 decades off, too high in 12, which passes (rev-vdW-DF2 was 1.0 decades off, too high in 10, and passes). The 43 full layers' densities were 27% off, which misses. On metals the outcome was right for 42 of 43 molecules that react on heating, and 18 of 27 that leave whole, which misses. Another 5 of its slowest cases hadn't ended. No rate was checked for a precursor of Mo, Ru or Hf, on a native oxide, or for any precursor on a layer. These are calculated steps on ideal slabs, and no forecast of whether or where a film grows, even where the methods agree. A rule that we built on such steps called 22 of 50 published cases of selective deposition rightly (44%), where always saying “no selectivity” gets 25."], "members": [{"member": "AcOH [acetic acid]", "r²SCAN+rVV10": 0.08, "rev-vdW-DF2": 0.11, "optB88-vdW": 0.14, "HSE06-D3(BJ)": 0.07, "ωB97M-V": 0.11}, {"member": "EtOH [ethanol]", "r²SCAN+rVV10": 0.12, "rev-vdW-DF2": 0.16, "optB88-vdW": 0.21, "HSE06-D3(BJ)": 0.13, "ωB97M-V": 0.12}, {"member": "Hacac [acetylacetone (enol)]", "r²SCAN+rVV10": 0.43, "rev-vdW-DF2": 0.4, "optB88-vdW": 0.48, "HSE06-D3(BJ)": 0.43, "ωB97M-V": 0.38}, {"member": "Si(nPr)(OMe)₃ [trimethoxy(propyl)silane]", "r²SCAN+rVV10": 0.5, "rev-vdW-DF2": 0.55, "optB88-vdW": 0.6, "HSE06-D3(BJ)": 0.57, "ωB97M-V": 0.45}, {"member": "SiMe₂(NMe₂)₂ [bis(dimethylamino)dimethylsilane]", "r²SCAN+rVV10": 0.54, "rev-vdW-DF2": 0.57, "optB88-vdW": 0.52, "HSE06-D3(BJ)": 0.47, "ωB97M-V": 0.35}, {"member": "SiMe₃(NMe₂) [(dimethylamino)trimethylsilane]", "r²SCAN+rVV10": 0.37, "rev-vdW-DF2": 0.43, "optB88-vdW": 0.45, "HSE06-D3(BJ)": 0.42, "ωB97M-V": 0.27}], "agreement": {"margin": 0.05, "all methods": {"on_each_member's_sign": {"agree": 6, "disagree": 0}, "on_each_pair's_order": {"agree": 10, "disagree": 0, "too_close_to_tell": 5}}, "rev-vdW-DF2 against r²SCAN+rVV10": {"on_each_member's_sign": {"agree": 6, "disagree": 0}, "on_each_pair's_order": {"agree": 12, "disagree": 0, "too_close_to_tell": 3}, "mean_difference": 0.03, "mean_absolute_difference_as_percent_of_the_mean_size": 11.8, "mean_absolute_difference_in_changes_between_members_as_percent_of_their_mean_size": 14.9}, "optB88-vdW against r²SCAN+rVV10": {"on_each_member's_sign": {"agree": 6, "disagree": 0}, "on_each_pair's_order": {"agree": 11, "disagree": 0, "too_close_to_tell": 4}, "mean_difference": 0.06, "mean_absolute_difference_as_percent_of_the_mean_size": 19.6, "mean_absolute_difference_in_changes_between_members_as_percent_of_their_mean_size": 21.1}, "HSE06-D3(BJ) against r²SCAN+rVV10": {"on_each_member's_sign": {"agree": 6, "disagree": 0}, "on_each_pair's_order": {"agree": 10, "disagree": 0, "too_close_to_tell": 5}, "mean_difference": 0.00833, "mean_absolute_difference_as_percent_of_the_mean_size": 10.3, "mean_absolute_difference_in_changes_between_members_as_percent_of_their_mean_size": 25.4}, "ωB97M-V against r²SCAN+rVV10": {"on_each_member's_sign": {"agree": 6, "disagree": 0}, "on_each_pair's_order": {"agree": 12, "disagree": 0, "too_close_to_tell": 3}, "mean_difference": -0.06, "mean_absolute_difference_as_percent_of_the_mean_size": 20.6, "mean_absolute_difference_in_changes_between_members_as_percent_of_their_mean_size": 40.0}}}]}